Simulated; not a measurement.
{"formula": "ZnSnP2", "space_group": "P-4m2", "property": "second-order optical susceptibility", "method": {"name": "r²SCAN perturbation theory to third order, for the electrons at low frequency with the ions held", "program": "The DFT code, with our own scripts for the figures over directions", "known_error": "In our tests on CdTe, ZnGeP₂, GaAs and ZnO, whose gaps in r²SCAN are under 1.5 eV, the largest entries were 1.2, 1.2, 1.35 and 3.2 times those measured with infrared light (ZnO's by Zu et al., arXiv:2304.14532), and a smaller entry was far rougher."}, "notes": ["The response has local fields but no excitons, and keeps r²SCAN's own gap, which is about 0.9 eV on its k-mesh, though a mesh can miss the band edges.", "d is half of χ⁽²⁾, in Voigt's notation with x, y and z along a, b and c. Symmetry, and Kleinman's at low frequency, gives the entries that aren't listed, and all change sign in the inverted crystal.", "A powder's d is Kurtz and Perry's root mean square over orientations, which ignores phase matching. The largest d is a size, without its sign.", "A direction in square brackets is a lattice vector's.", "The values leave out spin–orbit coupling."], "structure": {"cell": {"a": 4.004, "c": 5.634}, "sites": [["Zn", "1a", 0, 0, 0], ["Sn", "1c", 0.5, 0.5, 0.5], ["P", "2g", 0, 0.5, 0.2269]], "relaxed_in": "r²SCAN", "starting_structure": "a calculated one from the Alexandria database"}, "values": {"powder_d_pm_per_V": 78.1, "largest_d_with_pump_and_harmonic_polarised_alike_pm_per_V": 107, "light_polarised_for_that_d": "along [201]", "d_pm_per_V": {"d31": -92.4}, "refractive_indices_for_light_polarised": {"across c": 3.256, "along c": 3.283}, "miller_ratio_pm_per_V": 0.087}, "ground_state": {"method": "r²SCAN", "program": "dft", "energy_above_hull_meV_per_atom": 0, "magnetic_order": "none"}, "notes_on_the_results": {"notes": ["Miller's ratio is the powder's d over the cube of the mean linear susceptibility. The run bounds its own numerical error at 0.10 pm/V in an entry of d.", "The remaining notes are on the crystal's structure and ground state.", "At its size, the gap in r²SCAN is typically 20 to 40% too narrow, by our tests, and can be under half the real one."]}, "run_times": {"this_property": ["r²SCAN DFPT Raman tensors and χ⁽²⁾ with their ground state (4 atoms, 144 k-points, 2,475-point k-mesh for the density and further k-points of its own for the field's response): 2.2 min on 16 vCPUs (AMD EPYC)."]}}